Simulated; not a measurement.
{"formula": "FrYbS2", "space_group": "R-3m", "property": "electric field gradients and quadrupole couplings", "method": {"name": "r²SCAN+rVV10", "program": "dft", "known_error": "In our tests on 74 crystals, none a known magnet or with a U, 83 quadrupole couplings lay typically 10% from the measured ones, but small ones can be far off, and in four salts with nearly degenerate d orbitals Fe's Mössbauer splittings were mostly 1.6 to 3 times too large."}, "notes": ["The gradients are for atoms at rest. Vzz is the tensor's principal value of largest size. A coupling is the size of eQVzz/h, for the isotope's tabulated quadrupole moment Q (Stone, IAEA, INDC(NDS)-0833, 2021).", "Spin–orbit coupling is left out, which can move the gradients at and beside Yb. In our tests it moved some heavy elements' by next to nothing, and Bi's in Bi₂Se₃ by over half.", "We haven't compared a gradient at Fr with measurement, so the known error doesn't cover it.", "The gradients are those of the magnetic state, whose order, uneven filling of the orbitals or slight distortion can give a site a gradient or an asymmetry that the structure's symmetry forbids. Where it makes a site's atoms differ, the largest is given. An NQR line leaves out the hyperfine field of that order, which would split it.", "The remaining notes are on the crystal's structure and ground state.", "Nearly all the compounds of Fr from which the hull is built are copies of like elements' compounds, so a missing competing phase is likelier than usual.", "r²SCAN binds trivalent Yb too weakly, by about 0.6 eV for each Yb atom beyond its usual error, and divalent YbCl₂ by 0.4, in our tests against measurement. It also puts Yb's filled 4f levels too high, which narrows the gap of a compound of divalent Yb or closes it.", "r²SCAN+rVV10 can give a metal moments that are too large, or that the real one lacks, and can choose the wrong order."], "caution": "Some of these results are doubtful; see the notes after them.", "structure": {"cell": {"a": 4.056, "c": 24.206}, "sites": [["Fr", "3a", 0, 0, 0], ["Yb", "3b", 0, 0, 0.5], ["S", "6c", 0, 0, 0.2248]], "relaxed_in": "r²SCAN+rVV10", "starting_structure": "a guess, made by putting other elements into another crystal's structure, with its cell estimated from like compounds, by learned potentials and a fit to DFT's volumes"}, "values": {"sites": {"Fr": {"Vzz_1e21_V_per_m2": -45.6, "asymmetry": 0.0}, "Yb": {"Vzz_1e21_V_per_m2": null}, "S": {"Vzz_1e21_V_per_m2": 1.87, "asymmetry": 0.09, "Vzz_axis": "along c", "isotope": "33S", "quadrupole_coupling_size_MHz": 3.13, "highest_NQR_line_MHz": 1.57}}}, "ground_state": {"method": "r²SCAN+rVV10", "program": "dft", "energy_above_hull_meV_per_atom": 0, "magnetic_order": "antiferromagnetic"}, "notes_on_the_results": {"notes": ["In 10²¹ V/m², Vzz comes out as +2.99 (asymmetry 0.31) at Yb. That isn't given as a value, since the f shell may be partly filled, and this calculation can't be relied on for which of its orbitals are filled.", "By Löwdin's projections, S's p orbital along the axis of Vzz holds 1.62 electrons, and the two across it 1.63 each on average. These counts move charge from anions to cations, so they compare only between sites with like neighbours, and to about 0.03 electron. In our tests an imbalance of under 0.2 electron followed the gradient poorly.", "At Fr, a coarser mesh of k-points may change the gradient by up to a quarter, or by 0.04 × 10²¹ V/m² where it is small.", "The remaining notes are on the crystal's structure and ground state.", "With an open 4f shell on Yb, the crystal may really have a gap: in our tests r²SCAN left none in NaYbS₂, to which HSE06 gave 2.2 eV.", "Spin–orbit coupling takes the ground state's density of states at the Fermi level from 0.37 to 1.09 per eV per atom. So large a change may come from a sharp peak, and is then unreliable."]}, "run_times": {"this_property": ["r²SCAN+rVV10 single point with electric field gradients, 2 runs (8 atoms, spin-polarised): 61 s (972 k-points) and 1.7 min (1,920 k-points) on 16 vCPUs (AMD EPYC).", "r²SCAN+rVV10 single point (8 atoms, 1,024 k-points, spin-polarised): 3.2 min on 16 vCPUs (Intel Xeon).", "Together these used 95 vCPU-minutes."]}}